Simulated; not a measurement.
{"formula": "Mg3VCl8", "space_group": "R-3m", "property": "electric field gradients and quadrupole couplings", "method": {"name": "r²SCAN+U+rVV10 (U = 1 eV on V)", "program": "dft", "known_error": "In our tests on 74 crystals, none a known magnet or with a U, 83 quadrupole couplings lay typically 10% from the measured ones, but small ones can be far off, and in four salts with nearly degenerate d orbitals Fe's Mössbauer splittings were mostly 1.6 to 3 times too large."}, "notes": ["The gradients are for atoms at rest. Vzz is the tensor's principal value of largest size. A coupling is the size of eQVzz/h, for the isotope's tabulated quadrupole moment Q (Stone, IAEA, INDC(NDS)-0833, 2021). A site's number counts its element's sites in the structure's order.", "The gradients are those of the magnetic state, whose order, uneven filling of the orbitals or slight distortion can give a site a gradient or an asymmetry that the structure's symmetry forbids. Where it makes a site's atoms differ, the largest is given. An NQR line leaves out the hyperfine field of that order, which would split it.", "The remaining notes are on the crystal's structure and ground state.", "In our tests on five chlorides and bromides, the gap in r²SCAN with a U was up to 1.5 eV too narrow.", "r²SCAN+U+rVV10 can choose the wrong magnetic order, or give one to a crystal that really has none."], "structure": {"cell": {"a": 7.239, "c": 17.478}, "sites": [["Mg", "9d", 0.5, 0, 0.5], ["V", "3b", 0, 0, 0.5], ["Cl", "6c", 0, 0, 0.245], ["Cl", "18h", 0.1666, 0.8334, 0.5783]], "relaxed_in": "r²SCAN+U+rVV10 (U = 1 eV on V)", "starting_structure": "a calculated one from the Alexandria database"}, "values": {"sites": {"Mg": {"Vzz_1e21_V_per_m2": 0.24, "asymmetry": 0.12, "isotope": "25Mg", "quadrupole_coupling_size_MHz": 1.16, "highest_NQR_line_MHz": 0.347}, "V": {"Vzz_1e21_V_per_m2": 0.186, "asymmetry": 0.02, "isotope": "51V", "quadrupole_coupling_size_MHz": 0.234, "highest_NQR_line_MHz": 0.05}, "Cl1": {"Vzz_1e21_V_per_m2": -2.19, "asymmetry": 0.0, "Vzz_axis": "along c", "isotope": "35Cl", "quadrupole_coupling_size_MHz": 4.32, "highest_NQR_line_MHz": 2.16}, "Cl2": {"Vzz_1e21_V_per_m2": -2.5, "asymmetry": 0.72, "Vzz_axis": "at 51° to its shortest bond (to Mg)", "isotope": "35Cl", "quadrupole_coupling_size_MHz": 4.93, "highest_NQR_line_MHz": 2.67}}}, "ground_state": {"method": "r²SCAN+U+rVV10", "program": "dft", "energy_above_hull_meV_per_atom": 0, "magnetic_order": "antiferromagnetic"}, "notes_on_the_results": {"notes": ["By Löwdin's projections, Cl1's p orbital along the axis of Vzz holds 1.93 electrons, and the two across it 1.90 each on average; Cl2's p orbital along the axis of Vzz holds 1.92 electrons, and the two across it 1.87 each on average. These counts move charge from anions to cations, so they compare only between sites with like neighbours, and to about 0.03 electron. In our tests an imbalance of under 0.2 electron followed the gradient poorly.", "The remaining notes are on the crystal's structure and ground state.", "The crystal's relaxation began in space group C2/m with 12 atoms in the primitive cell, and ended within 0.03 Å of the higher symmetry of space group R-3m.", "The spins lie 7.2 Å or more apart and hardly couple, so they would be paramagnetic at all but the lowest temperatures."]}, "run_times": {"this_property": ["r²SCAN+U+rVV10 single point with electric field gradients (24 atoms, 72 k-points, spin-polarised): 62 s on 16 vCPUs (Intel Xeon).", "r²SCAN+U+rVV10 single point (24 atoms, 72 k-points, spin-polarised): 65 s on 16 vCPUs (Intel Xeon).", "Together these used 34 vCPU-minutes."]}}